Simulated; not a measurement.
{"formula": "Ba3Pd2In9", "space_group": "Immm", "property": "Bader charges", "method": {"name": "r²SCAN, with Bader's analysis of the density", "program": "our DFT code", "known_error": "In our tests on over 100 crystals, our DFT code's and VASP's mean charges of an element differed by 0.01 e in the median, and by about 0.3 e at most, in perchlorates, where our DFT code's match a calculation with all the electrons."}, "notes": ["Sites are numbered by element in the order of the structure's list, and are given only where an element's atoms differ by 0.05 e or more.", "A Bader charge is not an oxidation state: in a salt it's usually smaller, and in an alloy it also counts how the atoms share the space.", "Our own script averages the atoms' charges, and gives any maximum of the density on a bond between two like atoms of a non-metal or metalloid to those atoms.", "Electrons between the atoms, as in an electride, count as an atom's unless the density has a maximum there."], "structure": {"cell": {"a": 4.88, "b": 11.347, "c": 13.944}, "sites": [["Ba", "2a", 0, 0, 0], ["Ba", "4i", 0, 0, 0.3136], ["Pd", "4h", 0, 0.2263, 0.5], ["In", "2d", 0.5, 0, 0.5], ["In", "8l", 0, 0.281, 0.1196], ["In", "8l", 0, 0.3587, 0.3337]], "relaxed_in": "r²SCAN", "starting_structure": "a calculated one from the Alexandria database"}, "values": {"mean_charges_e": {"Ba": 1.2, "Pd": -0.78, "In": -0.23}, "charges_of_unlike_sites_e": {"In1": -0.28, "In2": -0.17, "In3": -0.27}, "mean_basin_volumes_Å3": {"Ba": 28.0, "Pd": 25.1, "In": 28.0}}, "ground_state": {"method": "r²SCAN", "program": "our DFT code", "energy_above_hull_meV_per_atom": 66, "magnetic_order": "none"}, "run_times": {"this_property": ["Our DFT code, r²SCAN single point with Bader charges (14 atoms, 288 k-points): 27 s on 16 vCPUs (Intel Xeon)."]}}